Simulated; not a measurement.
{"case": "N in place of Si at the interface of TiSi(001) on Si(111)", "method": "The results below are calculated by density functional theory, and not measured. Each follows the name of its functional. The learned potential PET-MAD relaxed 233 starting structures. From its lowest, undistorted sites and displacements of the best, r²SCAN in our DFT code (PAW, 500 eV, Gaussian smearing of 0.1 eV) relaxed 25 to 0.02 eV/Å on a shifted 3×3 k-mesh, and gave the listed sites' values on 6×6. The slab has a dipole correction. Its two ends are held, at the distance that PET-MAD's relaxation or else the clean cell gave, unless r²SCAN's stress across it was over 0.3 GPa and so reset that. HSE06, also in our DFT code, ran on the whole cell at r²SCAN's structures. Its value is its difference from r²SCAN on 4×4, added to r²SCAN's. Taking that on 3×3 instead moves the energies and shifts that are given by up to 0.01 eV. For 2 of HSE06's sites our DFT code warned that a state with a gap or unpaired electrons might lie lower, which wasn't pursued. Band edges are the bulk crystal's in the same functional, placed in the cell by the potential at its atoms. For the lower density, only each region's lowest site, and any undistorted rival of a distorted one, were relaxed again by r²SCAN in a wider cell, with spin where they had it and values on 3×3. The meshes leave a change of under about 0.03 eV between the densities unresolved. A site has spin only where a moment is given. Nothing has spin–orbit coupling.", "check_against_measurements": "This method failed its check against measurements: r²SCAN missed 14 segregation and partition energies at silicides and germanides by 0.46 eV (root mean square), against 0.28 eV for guessing zero, though nearly all of those rest on one study each and about half weren't at equilibrium. Its shifts at the lowest site missed 22 measured changes in the effective barrier, mostly at unknown densities of dopant, by 0.26 eV, against 0.29 eV for guessing no change, and had the right sign for only 11 of the 15 that were 0.1 eV or more. No measurement tested the segregation energy from the semiconductor's interior, which site is lowest, the barriers themselves, or any value in HSE06 or at the lower density.", "numerical_checks": "In 24 cases at contacts, r²SCAN single points in VASP came within 0.08 eV of our DFT code's for one segregation energy each and any shift, and a finer k-mesh moved those by up to 0.04 eV. A longer search found no lower site for that energy but for a form of Se in Si that only a dense sheet can take. A slab thinner by a fifth moved four dopants' energies at one contact by up to 0.07 eV from the semiconductor's interior and 0.13 eV from the metal's.", "limits": "This is one ordered interface at 0 K, with one dopant atom in each cell. It has no steps, dislocations, vacancies, clusters or second phases, which can dominate a real sample, and nothing tests whether so much of the dopant would dissolve.", "interface": "Calculated figures here are r²SCAN's, unless another method is named. TiSi (FeB type, space group Pnma, with a = 6.51, b = 3.63 and c = 4.99 Å before straining) is laid with its (001) face on Si(111), and its [0 1 0] direction along the semiconductor's [1 0 −1]. The semiconductor has r²SCAN's own lattice, and the contact is strained to fit it, by +6.0% along that direction and +2.5% across it. That leaves it under a mean tension of 7.7 GPa, which a relaxed film lacks. That stress lowers a dopant's energy inside the contact by about 0.24 eV for each 5 Å³ that it adds, and does the opposite for one that shrinks the crystal. This orientation was picked because it fits a small cell, and needn't be the one in which a real film grows. The Si ends in a plane of 4 Si. The next plane has 2 Ti and 2 Si, and the one over it 2 Ti and 2 Si. The bonds from the semiconductor to the contact, up to 1.2 times the sum of the covalent radii, are 10 Si–Ti of 2.65 to 2.97 Å and 2 Si–Si of 2.34 Å. The slab has 29 Å of the semiconductor under 16 Å of the contact. The contact's far face is held on the strained crystal's sites, and is bare. Hydrogen closes every bond of the semiconductor's far face. The learned potential PET-MAD searched over where each crystal ends and how the two lie, with single atoms of Ti and Si added or removed, and r²SCAN relaxed 4 of its lowest structures. The lowest of those was taken. Short anneals with that potential then found no lower arrangement of the same atoms. The search may have missed a lower structure, and kept only abrupt ones, so any mixing or further reaction of the two crystals is left out. The structure wasn't compared with a measured one.", "definitions": "The segregation energy is that of the cell with N on the lowest site found at the interface, less that with it on the lowest found in one side's interior, both in place of Si. It is negative where the dopant prefers the interface, which reaches from about 4.4 Å under the boundary to 3.8 Å over it. The boundary is the height at which Si, below, meets TiSi. The energies in sites count from that lowest site at the interface. Every cell is neutral and has one dopant, so in an interior too the dopants form a sheet. Its carriers can pass to the other side, 1 to 2 nm away, so that reference isn't a bulk crystal's at a set Fermi level. The shift is the doped cell's barrier for electrons less the clean cell's, from the electrostatic potential at the deep atoms of each side, so that it includes any band bending in the first 1 to 2 nm. The barrier for holes changes by as much the other way. A barrier lies between the Fermi level and a band edge of bulk Si, and is negative where the Fermi level is in that band. N was also tried in place of Ti or as an interstitial, with DFT only where the potential put that near the lowest. Sites that replace different atoms are compared at the chemical potentials that the crystals Si and TiSi set.", "warnings": ["In r²SCAN the fit leaves TiSi under a mean tension of 7.7 GPa, which can move a misfitting dopant's energy there by tenths of an eV from a relaxed film's.", "Some of these results are doubtful; see the notes after them."], "dopant_density_in_1e14_per_cm2": 1.95, "segregation_energy_eV": {"from the interior of Si": {"r2SCAN": -1.81, "HSE06": -1.71}, "from the interior of TiSi": {"r2SCAN": -1.2, "HSE06": -1.23}}, "electron_barrier_shift_eV": {"r2SCAN": -0.13, "HSE06": -0.15}, "lowest_site_at_the_interface": {"relaxed_in": "r2SCAN", "place": "the first atomic layer of TiSi", "sort": "in place of Si", "height_over_the_boundary_A": 1.2, "neighbours": "1 Si at 1.83 Å and 5 Ti at 2.13 to 2.39 Å", "replaces_atom": 90}, "partition_energy_eV": {"inside TiSi less inside Si": {"r2SCAN": -0.61, "HSE06": -0.48}}, "barriers_eV": {"r2SCAN": {"clean": {"for electrons": 0.24, "for holes": 0.53}, "doped": {"for electrons": 0.11, "for holes": 0.66}}, "HSE06": {"clean": {"for electrons": 0.35, "for holes": 0.8}, "doped": {"for electrons": 0.2, "for holes": 0.95}}}, "at_a_lower_density_in_r2SCAN": {"dopant_density_in_1e14_per_cm2": 0.49, "segregation_energy_eV": {"from the interior of Si": -1.66, "from the interior of TiSi": -1.15}, "electron_barrier_shift_eV": -0.04, "neighbours_at_the_interface": "1 Si at 1.79 Å and 3 Ti at 2.12 to 2.20 Å"}, "over_all_sorts_of_site_in_r2SCAN": {"lowest_sort": {"at the interface": "as an interstitial", "inside Si": "as an interstitial", "inside TiSi": "as an interstitial"}, "segregation_energy_eV": {"from the interior of Si": -1.8, "from the interior of TiSi": -0.67}, "electron_barrier_shift_eV": -0.01}, "sites": [{"relaxed_in": "r2SCAN", "place": "the interior of Si", "sort": "as an interstitial", "height_over_the_boundary_A": -15.0, "neighbours": "3 Si at 1.72 to 1.77 Å", "largest_move_of_another_atom_A": 0.7, "counts_as_the_interface": false, "energy_eV": {"r2SCAN": 1.54}, "raises_the_upper_ends_levels_against_the_lowers_by_eV": {"r2SCAN": 0.15}}, {"relaxed_in": "r2SCAN", "place": "the interior of Si", "sort": "in place of Si", "height_over_the_boundary_A": -14.5, "neighbours": "3 Si at 1.83 to 1.87 Å", "replaces_atom": 36, "moved_off_that_site_A": 0.5, "counts_as_the_interface": false, "energy_eV": {"r2SCAN": 1.81, "HSE06": 1.71}, "raises_the_upper_ends_levels_against_the_lowers_by_eV": {"r2SCAN": -0.29}}, {"relaxed_in": "r2SCAN", "place": "the sixth atomic layer of Si", "sort": "in place of Si", "height_over_the_boundary_A": -8.2, "neighbours": "3 Si at 1.83 to 1.86 Å", "replaces_atom": 49, "moved_off_that_site_A": 0.5, "counts_as_the_interface": false, "energy_eV": {"r2SCAN": 1.76}, "raises_the_upper_ends_levels_against_the_lowers_by_eV": {"r2SCAN": -0.23}}, {"relaxed_in": "r2SCAN", "place": "the third atomic layer of Si", "sort": "in place of Si", "height_over_the_boundary_A": -4.0, "neighbours": "3 Si at 1.83 to 1.86 Å", "replaces_atom": 74, "moved_off_that_site_A": 0.5, "counts_as_the_interface": true, "energy_eV": {"r2SCAN": 1.61, "HSE06": 1.5}, "electron_barrier_shift_eV": {"r2SCAN": 0.19, "HSE06": 0.23}}, {"relaxed_in": "r2SCAN", "place": "the first atomic layer of Si", "sort": "in place of Si", "height_over_the_boundary_A": -1.5, "neighbours": "3 Si at 1.82 to 1.84 Å", "replaces_atom": 76, "moved_off_that_site_A": 0.8, "counts_as_the_interface": true, "energy_eV": {"r2SCAN": 1.03}, "electron_barrier_shift_eV": {"r2SCAN": 0.4}}, {"relaxed_in": "r2SCAN", "place": "the interface", "sort": "as an interstitial", "height_over_the_boundary_A": 0.6, "neighbours": "2 Si at 1.75 to 1.83 Å and 2 Ti at 2.09 to 2.11 Å", "counts_as_the_interface": true, "energy_eV": {"r2SCAN": -0.13}, "electron_barrier_shift_eV": {"r2SCAN": -0.12}}, {"relaxed_in": "r2SCAN", "place": "the first atomic layer of TiSi", "sort": "in place of Si", "height_over_the_boundary_A": 1.2, "neighbours": "1 Si at 1.83 Å and 5 Ti at 2.13 to 2.39 Å", "replaces_atom": 90, "counts_as_the_interface": true, "energy_eV": {"r2SCAN": 0.0, "HSE06": 0.0}, "electron_barrier_shift_eV": {"r2SCAN": -0.13, "HSE06": -0.15}}, {"relaxed_in": "r2SCAN", "place": "the first atomic layer of TiSi", "sort": "in place of Si", "height_over_the_boundary_A": 1.5, "neighbours": "5 Ti at 2.01 to 2.31 Å", "replaces_atom": 90, "moved_off_that_site_A": 0.5, "counts_as_the_interface": true, "energy_eV": {"r2SCAN": 0.24}, "electron_barrier_shift_eV": {"r2SCAN": 0.03}}, {"relaxed_in": "r2SCAN", "place": "the interface", "sort": "as an interstitial", "height_over_the_boundary_A": 1.9, "neighbours": "2 Si at 1.78 to 1.85 Å and 3 Ti at 2.07 to 2.33 Å", "counts_as_the_interface": true, "energy_eV": {"r2SCAN": -0.25, "HSE06": -0.51}, "electron_barrier_shift_eV": {"r2SCAN": -0.01, "HSE06": 0.01}}, {"relaxed_in": "r2SCAN", "place": "the third atomic layer of TiSi", "sort": "in place of Si", "height_over_the_boundary_A": 4.1, "neighbours": "5 Ti at 1.95 to 2.14 Å", "replaces_atom": 89, "moved_off_that_site_A": 0.8, "counts_as_the_interface": true, "energy_eV": {"r2SCAN": 0.95}, "electron_barrier_shift_eV": {"r2SCAN": 0.05}}, {"relaxed_in": "r2SCAN", "place": "the interior of TiSi", "sort": "as an interstitial", "height_over_the_boundary_A": 8.3, "neighbours": "2 Si at 1.83 to 1.93 Å and 4 Ti at 2.06 to 2.42 Å", "counts_as_the_interface": false, "energy_eV": {"r2SCAN": 0.42}}, {"relaxed_in": "r2SCAN", "place": "the interior of TiSi", "sort": "in place of Si", "height_over_the_boundary_A": 8.5, "neighbours": "5 Ti at 1.94 to 2.20 Å", "replaces_atom": 110, "moved_off_that_site_A": 0.8, "counts_as_the_interface": false, "energy_eV": {"r2SCAN": 1.2, "HSE06": 1.23}}], "change_in_an_electrons_potential_energy": {"about": "In r²SCAN, with the dopant on that lowest site: the median over the other atoms in slices of 4 Å, against the deep atoms of Si.", "height_over_the_boundary_A": [-30, -27, -22, -18, -14, -10, -5, -1, 2, 6, 10, 14, 17], "eV": [0.0, 0.0, 0.0, 0.0, 0.0, -0.01, 0.0, 0.02, 0.06, 0.12, 0.12, 0.13, 0.13]}, "structures": {"about": "Cartesian positions in Å, both relaxed in r²SCAN. The doped one has the lowest site at the interface, and began from PET-MAD's relaxed structure. Atoms count from 1.", "cell": [[7.6993, 0.0, 0.0], [-3.8496, 6.6678, 0.0], [0.0, 0.0, 61.125]], "boundary_z": 38.04, "held_atoms": [1, 2, 8, 9, 15, 16, 22, 23, 29, 30, 31, 32, 119, 120, 121, 122, 137, 138, 139, 140], "clean": ["Si -1.911 3.332 7.995", "Si 0.014 4.444 8.755", "Si 0.013 4.444 11.110", "Si 1.937 5.555 11.896", "Si 1.936 5.555 14.253", "Si -3.839 6.666 15.039", "Si -3.840 6.666 17.397", "Si -3.835 6.666 7.995", "Si 1.939 1.110 8.755", "Si 1.938 1.110 11.110", "Si 3.862 2.221 11.897", "Si 3.861 2.221 14.253", "Si -1.914 3.333 15.040", "Si -1.915 3.333 17.397", "Si 1.939 3.333 7.995", "Si 3.864 4.444 8.755", "Si 3.862 4.443 11.110", "Si -1.913 5.555 11.896", "Si -1.914 5.555 14.253", "Si 0.011 6.666 15.040", "Si 0.010 6.666 17.397", "Si 0.014 6.666 7.995", "Si 5.788 1.110 8.754", "Si 5.787 1.110 11.109", "Si 0.012 2.221 11.896", "Si 0.011 2.221 14.253", "Si 1.935 3.333 15.039", "Si 1.934 3.333 17.397", "H -1.911 3.333 6.500", "H -3.835 6.666 6.500", "H 1.939 3.333 6.500", "H 0.014 6.666 6.500", "Si 1.934 1.110 18.183", "Si 1.933 1.110 20.540", "Si 3.857 2.221 21.327", "Si 3.856 2.220 23.685", "Si -1.919 3.334 24.468", "Si -1.919 3.334 26.824", "Si 0.005 4.440 27.617", "Si 0.004 4.436 29.976", "Si 1.928 5.563 30.738", "Si 0.009 4.444 18.184", "Si 0.008 4.444 20.542", "Si 1.932 5.556 21.327", "Si 1.931 5.556 23.684", "Si -3.844 6.666 24.474", "Si -3.844 6.665 26.832", "Si 1.929 1.114 27.612", "Si 1.929 1.118 29.968", "Si 3.854 2.213 30.777", "Si 5.783 1.110 18.183", "Si 5.782 1.110 20.540", "Si 0.007 2.221 21.327", "Si 0.006 2.220 23.685", "Si 1.931 3.334 24.468", "Si 1.930 3.334 26.824", "Si 3.854 4.440 27.617", "Si 3.854 4.436 29.976", "Si -1.921 5.563 30.738", "Si 3.859 4.444 18.184", "Si 3.858 4.444 20.541", "Si -1.917 5.556 21.327", "Si -1.918 5.556 23.684", "Si 0.006 6.666 24.474", "Si 0.005 6.665 26.832", "Si 5.779 1.114 27.612", "Si 5.779 1.118 29.968", "Si 0.004 2.213 30.777", "Si 1.928 5.552 33.089", "Si 3.853 6.650 33.889", "Si 3.854 6.508 36.248", "Si 1.929 1.112 36.905", "Si 3.853 2.230 33.144", "Si -1.921 3.356 33.908", "Si -1.919 3.413 36.254", "Si 0.005 4.318 37.330", "Si -1.921 5.552 33.089", "Si 0.003 6.650 33.889", "Si 0.005 6.508 36.248", "Si 5.778 1.112 36.905", "Si 0.004 2.230 33.144", "Si 1.928 3.356 33.908", "Si 1.931 3.412 36.254", "Si 3.854 4.318 37.329", "Ti 3.850 0.191 38.874", "Ti 1.938 0.978 41.368", "Ti 1.942 4.368 42.406", "Ti 3.853 3.527 39.925", "Si 0.012 5.848 41.343", "Si 1.928 2.022 39.066", "Si 1.931 5.351 39.881", "Si 3.861 2.545 42.335", "Ti 3.857 0.167 43.737", "Si 1.935 2.013 43.801", "Ti 0.000 0.191 38.874", "Ti 5.788 0.978 41.368", "Ti -1.908 4.368 42.406", "Ti 0.004 3.527 39.925", "Si 3.862 5.848 41.343", "Si 5.778 2.022 39.066", "Si -1.918 5.351 39.881", "Si 0.011 2.545 42.335", "Ti 0.007 0.167 43.737", "Si 5.784 2.013 43.801", "Ti 1.942 1.039 46.177", "Ti 1.941 4.378 47.307", "Ti 3.857 3.505 44.856", "Si 0.013 5.871 46.235", "Si 1.935 5.334 44.803", "Si 3.862 2.540 47.241", "Ti 3.855 0.166 48.613", "Ti 1.939 1.039 51.080", "Ti 1.932 4.351 52.161", "Ti 3.854 3.508 49.744", "Si 0.008 5.880 51.119", "Si 1.933 2.002 48.684", "Si 1.932 5.345 49.681", "Si 3.856 2.541 52.131", "Ti 3.848 0.161 53.492", "Ti 3.848 3.495 54.625", "Si 1.923 2.001 53.554", "Si 1.923 5.335 54.562", "Ti 5.791 1.040 46.176", "Ti -1.909 4.378 47.307", "Ti 0.008 3.505 44.856", "Si 3.863 5.871 46.235", "Si -1.915 5.334 44.803", "Si 0.012 2.540 47.241", "Ti 0.005 0.166 48.613", "Ti 5.789 1.039 51.080", "Ti -1.917 4.351 52.161", "Ti 0.005 3.508 49.744", "Si 3.858 5.880 51.119", "Si 5.782 2.002 48.684", "Si -1.917 5.345 49.681", "Si 0.007 2.541 52.131", "Ti -0.002 0.161 53.492", "Ti -0.002 3.495 54.625", "Si 5.773 2.001 53.554", "Si -1.926 5.335 54.562"], "doped": ["Si -1.911 3.332 8.221", "Si 0.014 4.444 8.981", "Si 0.014 4.466 11.335", "Si 1.938 5.581 12.122", "Si 1.938 5.598 14.478", "Si -3.837 6.712 15.264", "Si -3.837 6.731 17.621", "Si -3.835 6.666 8.221", "Si 1.939 1.110 8.981", "Si 1.939 1.132 11.335", "Si 3.863 2.246 12.121", "Si 3.863 2.264 14.478", "Si -1.912 3.379 15.263", "Si -1.913 3.397 17.619", "Si 1.939 3.333 8.221", "Si 3.864 4.444 8.981", "Si 3.864 4.466 11.335", "Si -1.911 5.580 12.121", "Si -1.912 5.598 14.478", "Si 0.012 6.712 15.264", "Si 0.012 6.731 17.621", "Si 0.014 6.666 8.221", "Si 5.788 1.110 8.980", "Si 5.788 1.132 11.335", "Si 0.013 2.246 12.121", "Si 0.013 2.264 14.478", "Si 1.937 3.378 15.264", "Si 1.937 3.397 17.621", "H -1.911 3.333 6.726", "H -3.835 6.666 6.726", "H 1.939 3.333 6.726", "H 0.014 6.666 6.726", "Si 1.937 1.177 18.408", "Si 1.936 1.196 20.766", "Si 3.862 2.309 21.551", "Si 3.862 2.328 23.908", "Si -1.914 3.443 24.700", "Si -1.914 3.462 27.060", "Si 0.017 4.573 27.841", "Si 0.020 4.589 30.202", "Si 1.934 5.719 31.007", "Si 0.011 4.511 18.406", "Si 0.011 4.529 20.763", "Si 1.936 5.644 21.545", "Si 1.936 5.663 23.901", "Si -3.841 6.774 24.692", "Si -3.841 6.792 27.049", "Si 1.935 1.244 27.818", "Si 1.935 1.264 30.168", "Si 3.853 2.363 30.982", "Si 5.786 1.178 18.405", "Si 5.786 1.196 20.761", "Si 0.010 2.309 21.551", "Si 0.009 2.328 23.908", "Si 1.935 3.444 24.685", "Si 1.935 3.463 27.039", "Si 3.853 4.573 27.842", "Si 3.850 4.589 30.202", "Si -1.915 5.714 30.938", "Si 3.862 4.511 18.406", "Si 3.862 4.529 20.763", "Si -1.914 5.643 21.550", "Si -1.914 5.661 23.908", "Si 0.012 6.774 24.692", "Si 0.013 6.792 27.049", "Si 5.785 1.239 27.838", "Si 5.785 1.260 30.195", "Si 0.016 2.363 30.981", "Si 1.934 5.740 33.380", "Si 3.898 6.842 34.128", "Si 3.911 6.766 36.482", "Si 1.933 1.536 37.463", "Si 3.851 2.402 33.341", "Si -1.915 3.524 34.072", "Si -1.913 3.550 36.396", "Si -0.044 4.535 37.470", "Si -1.915 5.726 33.280", "Si -0.031 6.843 34.131", "Si -0.041 6.766 36.485", "Si 5.784 1.263 37.062", "Si 0.019 2.401 33.340", "Si 1.934 3.516 34.136", "Si 1.933 3.671 36.481", "Si 3.913 4.534 37.466", "Ti 3.668 0.287 39.006", "Ti 1.937 1.005 41.250", "Ti 1.938 4.359 42.413", "Ti 3.561 3.411 39.907", "Si -0.024 5.788 41.354", "N 1.926 1.791 39.274", "Si 1.931 5.458 39.917", "Si 3.847 2.496 42.333", "Ti 3.864 0.117 43.740", "Si 1.934 1.952 43.786", "Ti 0.186 0.283 39.001", "Ti 5.780 0.945 41.420", "Ti -1.914 4.286 42.406", "Ti 0.326 3.393 39.907", "Si 3.893 5.794 41.352", "Si 5.785 2.165 39.217", "Si -1.916 5.131 39.873", "Si 0.022 2.493 42.335", "Ti 0.000 0.117 43.741", "Si 5.783 1.973 43.822", "Ti 1.937 1.004 46.176", "Ti 1.937 4.348 47.313", "Ti 3.846 3.462 44.853", "Si 0.009 5.835 46.237", "Si 1.934 5.299 44.809", "Si 3.858 2.509 47.241", "Ti 3.853 0.140 48.613", "Ti 1.937 1.024 51.085", "Ti 1.931 4.343 52.164", "Ti 3.850 3.490 49.744", "Si 0.006 5.866 51.121", "Si 1.930 1.976 48.685", "Si 1.930 5.328 49.683", "Si 3.855 2.533 52.131", "Ti 3.848 0.161 53.492", "Ti 3.848 3.495 54.625", "Si 1.923 2.001 53.555", "Si 1.923 5.335 54.562", "Ti 5.787 1.004 46.187", "Ti -1.912 4.347 47.309", "Ti 0.019 3.464 44.853", "Si 3.861 5.835 46.236", "Si -1.916 5.288 44.798", "Si 0.011 2.509 47.240", "Ti 0.003 0.141 48.612", "Ti 5.787 1.025 51.084", "Ti -1.920 4.342 52.164", "Ti 0.004 3.491 49.743", "Si 3.856 5.866 51.120", "Si 5.780 1.979 48.687", "Si -1.919 5.327 49.682", "Si 0.006 2.534 52.131", "Ti -0.002 0.161 53.492", "Ti -0.002 3.495 54.625", "Si 5.773 2.001 53.555", "Si -1.926 5.335 54.562"]}, "notes_on_the_results": {"warnings": ["At the interface r²SCAN puts N 0.25 eV lower as an interstitial, so the main values aren't those of its lowest site.", "Inside Si, r²SCAN puts N 0.27 eV lower as an interstitial, so the main value from there isn't counted from its lowest site.", "In r²SCAN the segregation energy from Si changes by +0.15 eV at the lower density, so the main value isn't a lone dopant's.", "Inside TiSi, r²SCAN puts N 0.79 eV lower as an interstitial, so the main value from there isn't counted from its lowest site.", "With spin, a site in the interior of Si kept a moment, but the metal turned magnetic too. It is given without spin, and so lies somewhat too high.", "With spin, a site in the third atomic layer of Si kept a moment, but the metal turned magnetic too. It is given without spin, and so lies somewhat too high.", "With spin, a site in the sixth atomic layer of Si kept a moment, but the metal turned magnetic too. It is given without spin, and so lies somewhat too high."]}, "run_times": ["r²SCAN relaxation in our DFT code, 28 runs (140 to 141 atoms): 146 to 484 s each on 16 vCPUs (AMD EPYC).", "search of the dopant's sites with the learned potential PET-MAD (140 atoms): 494 s on 16 vCPUs (Intel Xeon).", "r²SCAN single point in our DFT code, 30 runs (2 to 141 atoms): 3 to 620 s each on 16 vCPUs (AMD EPYC).", "HSE06 single point in our DFT code, 12 runs (140 to 141 atoms): 182 to 385 s each on 32 vCPUs (AMD EPYC).", "HSE06 single point in our DFT code (2 atoms): 7 s on 16 vCPUs (AMD EPYC).", "r²SCAN relaxation in our DFT code, 4 runs (560 atoms): 638 to 2,796 s each on 60 vCPUs (Intel Xeon).", "r²SCAN single point in our DFT code, 4 runs (560 atoms): 340 to 1,121 s each on 60 vCPUs (AMD EPYC, Intel Xeon).", "run in our DFT code that needed a larger machine (560 atoms): 1,197 s on 60 vCPUs (Intel Xeon).", "r²SCAN band edges of a bulk crystal in our DFT code, 2 runs (2 atoms): 5 s each on 16 vCPUs (AMD EPYC).", "HSE06 band edges of a bulk crystal in our DFT code (2 atoms): 7 s on 16 vCPUs (AMD EPYC)."]}